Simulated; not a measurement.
{"formula": "KClO3", "space_group": "P2_1/m", "property": "the cohesive energy, and the share of it that comes from correlation", "method": {"name": "AFQMC on cohesion, starting from the crystal as relaxed in r²SCAN", "program": "Our DFT code; VASP 6.6.1", "as_run": ["Our DFT code calculated the energy by auxiliary-field quantum Monte Carlo (AFQMC) for the structure that r²SCAN relaxed, in a supercell of 10 atoms at one k-point, with a basis made from PBEsol's orbitals. VASP carried it to the infinite crystal by the random-phase approximation (RPA) on Hartree–Fock orbitals."], "by_quantity": ["cohesive energy: AFQMC"], "in_general": "Auxiliary-field quantum Monte Carlo (AFQMC), without a constraint, in a supercell of up to 168 electrons, carried to the infinite crystal by Hartree–Fock and the random-phase approximation (RPA). It leaves out vibrations and spin–orbit coupling. Our DFT code does the random walk, with harder atomic datasets than a ground state's, at their own cutoff. VASP gives Hartree–Fock and the RPA. Our own scripts choose the supercells, extrapolate in the basis and the k-mesh, and add the parts.", "caveats": ["The error is judged from tests against measurements, the walk's noise and the supercell's shape."]}, "notes": ["Our DFT code calculated the energy by auxiliary-field quantum Monte Carlo (AFQMC) for the structure that r²SCAN relaxed, in a supercell of 10 atoms at one k-point, with a basis made from PBEsol's orbitals. VASP carried it to the infinite crystal by the random-phase approximation (RPA) on Hartree–Fock orbitals."], "caution": "Some of these results are doubtful; see the notes after them.", "structure": {"cell": {"a": 4.657, "b": 5.57, "c": 6.904, "beta": 107.95}, "sites": [["K", "2e", 0.1481, 0.25, 0.2896], ["Cl", "2e", 0.4469, 0.25, 0.8259], ["O", "2e", 0.7829, 0.25, 0.8808], ["O", "4f", 0.3385, 0.0351, 0.6949]], "relaxed_in": "r²SCAN", "starting_structure": "a measured one from the Crystallography Open Database"}, "values": {"cohesive_energy_by_AFQMC_in_eV_per_atom": 2.83, "correction_by_AFQMC_to_the_cohesive_energy_in_eV_per_atom": -0.11, "share_of_the_cohesive_energy_that_comes_from_correlation_in_%": 71}, "notes_on_the_results": {"notes": ["Cohesive energy by AFQMC: 2.83 ± 0.09 eV per atom, from free atoms that are calculated in the same way, without zero-point motion.", "r²SCAN itself gives 2.94 eV per atom, so the correction by AFQMC is −0.11 ± 0.09.", "That correction is under twice its error, so it doesn't quite settle whether the two methods disagree.", "On the same structure, Hartree–Fock gives 0.83 eV per atom, and with the RPA's correlation on its orbitals it gives 2.37. The walk adds 0.46 to that, since at a complete basis the RPA overstates the free atoms' correlation more than the crystal's. So correlation gives 71 ± 1% of the cohesive energy.", "The error is judged from tests against measurements, the walk's noise and the supercell's shape. Much of it cancels between two forms of one formula, whose corrections have differed by about 0.02 eV per atom in our runs. The walk had 208 orbitals, and was carried to a complete basis by walking with more for each electron in the same cell. The last part of that way is by a rule that we fitted on smaller crystals and free atoms. It adds 0.49 eV per atom to the walk's correction of the crystal's energy by the RPA, which the free atoms' calculated part largely cancels."], "on_the_method": {"uncertainty_of_the_calculation": {"cohesive energy": "0.09 eV per atom"}}}, "run_times": {"this_calculation": ["Our DFT code, PBEsol ground state (10 atoms, 18 k-points): 2 s on 4 vCPUs (AMD EPYC).", "Our DFT code, free-projection AFQMC energy with its PBEsol orbitals, 2 runs (10 atoms, 1 k-point, 64 correlated electrons): 7.2 min (208 orbitals, statistical error of 0.9 meV per atom) and 25 min (384 orbitals, statistical error of 0.8 meV per atom) on 32 vCPUs (AMD EPYC)."]}}